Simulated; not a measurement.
{"material": "amorphous SiO₂/largely crystalline HfO₂ with an oxide layer of 75% Li and 25% Al", "family": "dipole layers between amorphous silica and largely crystalline hafnia", "design": {"dopant": "Al", "codopant": "Li", "share": 75}, "added_cations_1e14_per_cm2": {"Al": 1.81, "Li": 5.44}, "method": "Learned potentials made this structure. NEP89 quenched the two films, and PET-MAD relaxed them, and then, with every mass set to 25 u, melted the middle of the stack at 5000 K, held it at 3200 K for 4.5 ps, cooled it to 1400 K in 9 ps and then to 100 K, and relaxed it. r²SCAN at 500 eV (PAW, Γ point, dipole correction) then relaxed it for up to 12 steps, towards 0.12 eV/Å. Atoms tagged 0 stayed where the potentials put them, and those tagged 2 moved as one body. The undoped stacks' and crystalline oxides' values were calculated beforehand in the DFT code, with the same PAW files. A threshold shift is the vacuum step of a blank, which is the same stack with a layer of HfO₂, less this stack's.", "check_against_measurements": "This method missed its check: for six elements, differences between mean shifts were 0.32 V off, where 0.25 was allowed and predicting no change gives 0.44. That supports a large change's direction, and not its size. The other quantities are unchecked. Measured with Al alone, in other stacks: +40 mV for each 10¹⁴/cm² (Suarez-Segovia et al., IEEE Electron Device Letters), and +0.12 V for 0.56 nm of its oxide (Zheng et al., IEEE Transactions on Electron Devices, 2022). No measured shift was compared for Li.", "limits": "There is no silicon channel, gate metal or fixed charge, and the layer was put at the interface by hand. The potentials have no explicit long-range electrostatics. PET-MAD's energies favour large dipoles more than r²SCAN's do, so it probably exaggerates differences between layers. The slab's free faces can set its gap. The melt's height is fixed by an assumed volume for each oxide, which the added thickness mostly repeats.", "note": "This is one small glass. Its step scatters from glass to glass by 0.6 to 1.2 V, depending on the layer, so only the mean of many is a prediction. A state's shares are as the DFT code divides it among the atoms, and another division would give other shares.", "zero_of_the_shifts": "The blank only adds HfO₂ to HfO₂, which should shift nothing, yet its vacuum step lies 0.26 ± 0.05 V from that of the stack with no layer, for an unknown cause. So the zero of these shifts is unsure by about that much, and those from the blank were mostly more negative than the measured ones.", "threshold_shift_of_all_cells_V": {"mean": -0.633, "standard_error": 0.081, "cells": 126, "mean_from_the_stack_with_no_layer": -0.372}, "r2SCAN": {"vacuum_step_hafnia_less_silica_eV": -0.623, "slab_gap_eV": 3.823, "highest_filled_state_shares": {"O": 0.92, "Si": 0.02, "Hf": 0.01, "Li": 0.04, "Al": 0.0}, "lowest_empty_state_shares": {"O": 0.4, "Si": 0.0, "Hf": 0.59, "Li": 0.01, "Al": 0.0}, "threshold_shift_V": -1.057, "largest_force_left_eV_per_angstrom": 0.088, "dopants": {"Al": {"effective_coordination_number": 3.9, "oxygen_bond_angstrom": 1.76, "share_of_its_oxygens_on_Si": 0.75, "share_of_its_oxygens_on_Hf": 0.5}, "Li": {"effective_coordination_number": 2.87, "oxygen_bond_angstrom": 1.913, "share_of_its_oxygens_on_Si": 0.75, "share_of_its_oxygens_on_Hf": 0.56}}, "Si_O_Si_bridges": 38, "oxygens_on_one_Si": 20, "O_O_bonds": 0}, "structure_from_the_learned_potentials": {"cell_angstrom": [10.5, 10.5, 28.0], "elements": "O O Si O O Si O Si Si O O O Si O O O O O O O O O O Si O O O O O Si Si O Si Si O O O O Si O O O O Si Si O Si Si Si O O Si Si O Si O O O Si O O O Si O Si O O Si O O O Si O O Hf O O O Hf O Hf O O O O O O Hf O O Hf O O O O O Hf O Hf O Hf O Hf O Hf Hf O Hf Hf Hf O Hf O O Hf O O Hf O Hf O Hf O O O O O O O O Hf Hf O Hf O O O O Hf O Hf O O O O O O O Li Al O Li Li Li O Li Al Li", "tags": "10111001000001111011110001100110010111100010001010000010110100100001101012122121121112211211112112221122221222212121212211221221111211122221121211111111111111", "positions_angstrom": [[6.107, 6.403, 13.886], [4.267, 9.809, 8.849], [3.34, 10.424, 13.708], [0.158, 2.674, 13.797], [2.695, 5.828, 11.736], [1.011, 0.326, 6.802], [6.202, 9.382, 6.929], [8.563, 10.073, 14.803], [4.406, 6.244, 7.271], [1.91, 1.123, 5.7], [3.037, 5.492, 7.661], [6.726, 3.792, 5.241], [10.164, 8.204, 6.689], [1.017, 6.32, 10.128], [4.982, 2.533, 16.913], [6.415, 1.579, 14.261], [8.802, 3.199, 11.687], [7.624, 4.59, 7.659], [2.224, 8.867, 10.403], [6.12, 8.96, 13.154], [4.206, 10.473, 15.05], [2.704, 0.984, 10.187], [8.337, 10.475, 7.919], [10.288, 6.881, 9.231], [7.386, 8.302, 8.968], [2.22, 4.012, 9.491], [8.399, 9.547, 10.882], [5.408, 3.419, 7.523], [9.9, 5.67, 8.225], [6.788, 7.501, 12.938], [9.9, 7.867, 13.586], [10.489, 1.35, 7.507], [3.357, 1.663, 6.227], [1.735, 4.969, 10.772], [8.288, 2.269, 6.588], [4.251, 0.577, 12.53], [0.83, 3.884, 11.581], [4.562, 4.804, 15.336], [7.913, 8.085, 10.446], [9.252, 4.658, 5.737], [2.946, 2.609, 7.508], [0.332, 9.541, 6.076], [4.273, 7.473, 15.5], [2.288, 4.052, 7.837], [7.985, 3.82, 6.269], [8.599, 2.178, 9.223], [7.74, 2.68, 10.519], [4.647, 9.438, 7.308], [2.74, 10.098, 9.44], [0.233, 6.815, 6.054], [1.908, 10.267, 8.026], [6.268, 4.406, 8.512], [8.918, 1.454, 7.826], [4.84, 5.424, 5.905], [1.405, 2.076, 14.849], [10.433, 8.205, 8.303], [8.458, 10.488, 13.235], [6.654, 3.818, 9.968], [7.622, 9.087, 7.583], [9.186, 7.081, 10.372], [4.16, 0.255, 6.455], [5.475, 5.844, 8.479], [10.312, 2.751, 12.169], [4.175, 7.852, 7.061], [10.364, 5.351, 6.693], [8.543, 8.26, 6.53], [1.026, 4.237, 6.836], [5.236, 6.236, 15.313], [6.232, 6.27, 16.633], [4.233, 2.712, 5.311], [6.853, 1.516, 11.15], [5.255, 3.833, 5.926], [0.584, 6.272, 17.006], [6.74, 0.859, 22.698], [6.273, 2.696, 18.553], [6.743, 4.359, 22.708], [1.488, 0.857, 22.699], [8.59, 9.448, 17.99], [2.784, 9.6, 22.33], [7.155, 9.758, 15.46], [6.669, 5.992, 18.492], [9.51, 2.607, 20.939], [0.323, 0.725, 19.141], [0.03, 1.227, 11.621], [5.64, 0.873, 19.232], [9.181, 7.859, 22.751], [6.788, 6.106, 20.747], [1.46, 2.523, 18.459], [5.376, 4.455, 19.117], [6.785, 9.609, 20.741], [1.845, 6.103, 18.561], [9.899, 2.674, 17.936], [7.662, 4.114, 18.133], [5.877, 7.841, 19.064], [6.789, 2.616, 20.745], [0.587, 9.618, 17.155], [9.509, 4.65, 17.508], [1.536, 6.103, 20.747], [2.787, 2.603, 22.333], [6.74, 7.86, 22.7], [6.648, 9.702, 18.602], [7.421, 1.243, 17.481], [8.036, 9.606, 22.325], [4.256, 9.602, 20.939], [0.122, 0.857, 21.225], [8.037, 2.605, 22.329], [8.415, 7.416, 13.204], [8.037, 6.106, 22.332], [2.785, 6.101, 22.334], [0.122, 7.856, 21.226], [3.93, 7.853, 22.757], [6.247, 0.451, 12.702], [3.935, 4.352, 22.759], [9.598, 8.718, 15.001], [5.371, 7.854, 21.229], [2.75, 0.976, 18.487], [4.259, 6.104, 20.946], [9.904, 7.964, 17.401], [1.488, 7.853, 22.702], [0.125, 4.356, 21.229], [9.543, 4.418, 15.641], [1.909, 9.704, 18.673], [9.181, 0.854, 22.75], [9.508, 9.607, 20.934], [2.652, 4.183, 17.717], [3.929, 0.848, 22.752], [1.539, 2.613, 20.746], [1.016, 1.708, 16.389], [2.528, 3.194, 15.031], [2.878, 8.938, 13.226], [5.778, 0.823, 16.012], [5.376, 4.356, 21.233], [0.495, 4.528, 19.099], [9.605, 0.768, 17.418], [5.312, 9.736, 17.208], [4.261, 2.606, 20.946], [1.535, 9.604, 20.743], [9.184, 4.354, 22.753], [5.37, 0.854, 21.227], [0.384, 7.809, 19.119], [1.928, 7.74, 12.037], [1.492, 4.356, 22.707], [9.284, 0.843, 15.453], [9.509, 6.106, 20.943], [0.08, 8.9, 12.451], [0.589, 6.793, 13.559], [1.967, 0.838, 13.881], [6.768, 7.326, 11.311], [8.985, 2.802, 14.924], [9.582, 10.268, 11.894], [8.596, 6.529, 18.026], [4.372, 8.088, 17.241], [2.012, 1.078, 11.798], [3.51, 2.363, 9.509], [2.85, 7.861, 18.395], [5.305, 8.85, 14.993], [3.688, 3.694, 16.272], [0.514, 5.251, 14.817]]}, "structure_after_r2SCAN": {"cell_angstrom": [10.5, 10.5, 28.0], "elements": "O O Si O O Si O Si Si O O O Si O O O O O O O O O O Si O O O O O Si Si O Si Si O O O O Si O O O O Si Si O Si Si Si O O Si Si O Si O O O Si O O O Si O Si O O Si O O O Si O O Hf O O O Hf O Hf O O O O O O Hf O O Hf O O O O O Hf O Hf O Hf O Hf O Hf Hf O Hf Hf Hf O Hf O O Hf O O Hf O Hf O Hf O O O O O O O O Hf Hf O Hf O O O O Hf O Hf O O O O O O O Li Al O Li Li Li O Li Al Li", "tags": "10111001000001111011110001100110010111100010001010000010110100100001101012122121121112211211112112221122221222212121212211221221111211122221121211111111111111", "positions_angstrom": [[6.165, 6.663, 13.96], [4.267, 9.809, 8.849], [3.396, 10.601, 13.738], [0.249, 2.849, 13.751], [2.724, 5.942, 11.731], [1.011, 0.326, 6.802], [6.202, 9.382, 6.929], [8.643, 10.369, 14.757], [4.406, 6.244, 7.271], [1.91, 1.123, 5.7], [3.037, 5.492, 7.661], [6.726, 3.792, 5.241], [10.164, 8.204, 6.689], [1.066, 6.371, 10.059], [5.108, 2.907, 16.891], [6.468, 1.9, 14.219], [8.83, 3.268, 11.658], [7.624, 4.59, 7.659], [2.248, 8.922, 10.422], [6.18, 9.169, 13.15], [4.34, 10.749, 15.022], [2.72, 1.03, 10.156], [8.337, 10.475, 7.919], [10.288, 6.881, 9.231], [7.386, 8.302, 8.968], [2.275, 4.052, 9.499], [8.513, 9.609, 10.808], [5.408, 3.419, 7.523], [9.9, 5.67, 8.225], [6.851, 7.711, 12.971], [9.963, 8.098, 13.604], [10.489, 1.35, 7.507], [3.357, 1.663, 6.227], [1.788, 5.07, 10.752], [8.288, 2.269, 6.588], [4.245, 0.759, 12.513], [0.829, 4.021, 11.527], [4.498, 5.179, 15.328], [7.964, 8.152, 10.442], [9.252, 4.658, 5.737], [2.946, 2.609, 7.508], [0.332, 9.541, 6.076], [4.343, 7.847, 15.542], [2.288, 4.052, 7.837], [7.985, 3.82, 6.269], [8.599, 2.178, 9.223], [7.766, 2.723, 10.512], [4.647, 9.438, 7.308], [2.752, 10.131, 9.437], [0.233, 6.815, 6.054], [1.908, 10.267, 8.026], [6.268, 4.406, 8.512], [8.918, 1.454, 7.826], [4.84, 5.424, 5.905], [1.489, 2.287, 14.818], [10.433, 8.205, 8.303], [8.515, 10.701, 13.17], [6.672, 3.845, 9.965], [7.622, 9.087, 7.583], [9.198, 7.089, 10.379], [4.16, 0.255, 6.455], [5.475, 5.844, 8.479], [10.36, 2.871, 12.135], [4.175, 7.852, 7.061], [10.364, 5.351, 6.693], [8.543, 8.26, 6.53], [1.026, 4.237, 6.836], [5.25, 6.568, 15.354], [6.248, 6.566, 16.669], [4.233, 2.712, 5.311], [6.876, 1.562, 11.135], [5.255, 3.833, 5.926], [0.734, 6.66, 16.965], [6.925, 1.272, 22.689], [6.414, 3.096, 18.521], [6.928, 4.771, 22.698], [1.674, 1.27, 22.689], [8.734, 9.835, 17.937], [2.969, 10.012, 22.32], [7.22, 10.091, 15.395], [6.823, 6.384, 18.497], [9.695, 3.019, 20.93], [0.474, 1.094, 19.119], [0.098, 1.354, 11.587], [5.808, 1.281, 19.216], [9.366, 8.271, 22.741], [6.973, 6.518, 20.737], [1.588, 2.904, 18.49], [5.528, 4.85, 19.11], [6.97, 10.021, 20.732], [1.974, 6.518, 18.54], [10.04, 3.049, 17.974], [7.819, 4.504, 18.147], [6.054, 8.244, 19.056], [6.974, 3.028, 20.735], [0.739, 9.99, 17.128], [9.656, 5.016, 17.509], [1.722, 6.516, 20.737], [2.972, 3.015, 22.323], [6.926, 8.272, 22.69], [6.812, 10.113, 18.593], [7.542, 1.632, 17.419], [8.221, 10.018, 22.315], [4.442, 10.014, 20.93], [0.308, 1.269, 21.215], [8.222, 3.017, 22.319], [8.478, 7.628, 13.246], [8.222, 6.518, 22.322], [2.97, 6.513, 22.324], [0.307, 8.268, 21.216], [4.115, 8.265, 22.747], [6.243, 0.657, 12.757], [4.12, 4.764, 22.749], [9.673, 9.01, 14.985], [5.556, 8.266, 21.219], [2.887, 1.365, 18.432], [4.444, 6.516, 20.936], [10.047, 8.352, 17.37], [1.673, 8.265, 22.692], [0.31, 4.769, 21.22], [9.732, 4.721, 15.652], [2.048, 10.101, 18.652], [9.366, 1.266, 22.74], [9.693, 10.02, 20.924], [2.734, 4.492, 17.66], [4.114, 1.26, 22.742], [1.724, 3.025, 20.736], [1.044, 2.025, 16.362], [2.684, 3.33, 14.977], [2.933, 9.107, 13.257], [5.881, 1.191, 16.0], [5.561, 4.768, 21.223], [0.64, 4.947, 19.091], [9.76, 1.16, 17.362], [5.465, 10.103, 17.213], [4.446, 3.018, 20.936], [1.72, 10.016, 20.733], [9.369, 4.766, 22.743], [5.555, 1.266, 21.217], [0.526, 8.186, 19.092], [1.997, 7.873, 12.102], [1.677, 4.768, 22.697], [9.354, 1.144, 15.397], [9.694, 6.518, 20.933], [0.139, 9.068, 12.429], [0.649, 7.021, 13.618], [2.001, 0.977, 13.924], [6.819, 7.46, 11.36], [9.135, 3.153, 14.879], [9.622, 10.408, 11.832], [8.722, 6.917, 17.945], [4.541, 8.445, 17.302], [2.067, 1.133, 11.798], [3.518, 2.438, 9.551], [2.996, 8.249, 18.406], [5.492, 9.159, 15.081], [3.755, 3.964, 16.235], [0.715, 5.671, 15.003]]}, "run_times": ["melt and quench of 2 cells with the learned potential PET-MAD, 64 runs (158 atoms): 1,994 to 8,509 s each on 4 vCPUs (AMD EPYC, Intel Xeon).", "r²SCAN relaxation, 126 runs (158 atoms): 89 to 1,089 s each on 16 vCPUs (AMD EPYC, Intel Xeon).", "HSE06 single point, 4 runs (158 atoms): 384 to 628 s each on 16 vCPUs (AMD EPYC, Intel Xeon)."]}